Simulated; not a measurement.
{"formula": "Ti4ZnGa3", "space_group": "Fmmm", "property": "optical response and colour of a metal", "method": {"name": "r²SCAN", "program": "dft", "known_error": "In our tests on 21 metals, its reflectance near 633 nm missed the measured one by 4 percentage points in the median, but by 19 to 28 in copper, TiN and AuAl₂, and in an earlier test by 38 in VN."}, "notes": ["The spectrum is that of independent particles, without local fields or spin–orbit coupling. The free electrons' damping isn't calculated, but taken as 0.1 eV. The transitions between bands are smeared by 0.1 eV, and their lifetimes, which would smooth peaks and dips, are left out.", "A reflectance is a flat surface's at normal incidence, and the colour is that of its mirror reflection in daylight. They and ε are means over polarisations. The film is free-standing and has that mean ε, and the sunlight is AM1.5G. The sphere is far smaller than the wavelength, and a value for a range is a mean over photon energy.", "The lowest plasmon is taken as the first energy at which ε₁ rises through zero with an ε₂ under 2, or under 5 if that zero is sharp. The strongest peak of energy loss can lie far higher. Over 8 eV ε₁ often grazes zero, so the plasmon can be many eV wide, and another zero could have counted. Its energy hasn't been tested against measurement."], "structure": {"cell": {"a": 5.619, "b": 7.8, "c": 11.215}, "sites": [["Ti", "16j", 0.25, 0.25, 0.1248], ["Zn", "4a", 0, 0, 0], ["Ga", "4b", 0, 0, 0.5], ["Ga", "8i", 0, 0, 0.2478]], "relaxed_in": "r²SCAN", "starting_structure": "a calculated one from the Alexandria database"}, "values": {"unscreened_plasma_energy_of_free_electrons_eV": 4.09, "least_unscreened_plasma_energy_over_polarisations_eV": 3.42, "polarisation_of_plasmon_and_onset": "along c", "lowest_plasmon_eV": 16.2, "interband_onset_eV": null, "reflectance_percent": {"450 nm": 47, "550 nm": 48, "633 nm": 49, "650 nm": 49}, "permittivity_at_633_nm": {"ε1": 2.4, "ε2": 17}, "interband_ε2": {"0.5 eV": 50, "0.75 eV": 33, "1 eV": 23, "1.25 eV": 19, "1.5 eV": 19, "2 eV": 17, "3 eV": 12, "5 eV": 13}, "colour_CIELAB": {"L*": 75, "a*": 0, "b*": 1, "C*": 1}, "sunlight_absorbed_by_an_opaque_piece_percent": 46, "daylight_through_a_10_nm_film_percent": 27, "width_of_hyperbolic_range_eV": 0.0, "absorption_of_a_small_sphere_in_water_um2_per_um3": {"400 to 700 nm": 16, "700 to 1350 nm": 6.7}, "mean_interband_ε2_from_800_to_2500_nm": 27}, "ground_state": {"method": "r²SCAN", "program": "dft", "energy_above_hull_meV_per_atom": 12, "magnetic_order": "none"}, "notes_on_the_results": {"notes": ["The free electrons' plasma energy is 4.09 eV (4.3 along a, 3.4 along b and 4.4 along c). The plasmon is given for light polarised along c, where the crystal conducts best. That polarisation's ε₁ first rises through zero at 1.41 eV, but with an ε₂ of 18 that is too damped to count as a plasmon. The lowest zero that is sharp, or has little loss, is the plasmon at 16.20 eV.", "Up to 8 eV, the mean ε₂ of the transitions between bands has a local peak of 16 at 6.0 eV. For light polarised along c, the ε₂ of the transitions between bands is already over 1 at 0.3 eV, the lowest energy that is looked at, so no onset is given. A clear window, in which it stays under 1 just above the plasmon, is looked for only where the plasmon lies under 5 eV.", "At 633 nm, depending on the polarisation, it reflects 47% along a, 52% along b and 48% along c, a contrast of 4 points by the unrounded values.", "Between 0.5 and 5 eV, a small sphere of it in water absorbs with its most prominent peak at 4.28 eV, where its cross-section for each volume is 38 μm² per μm³ and ε is 1.8 + 8.0i for the polarisation that absorbs most. The sphere's plasmon needs ε₁ near −3.5 and a small ε₂.", "From 5.36 eV to 6.16 eV, ε₁ is negative for one polarisation and positive for another, and that is the widest of several such stretches. But to count as hyperbolic it has to be larger in size than ε₂ in both, and no such range is 0.05 eV wide. Within that stretch it comes nearest at 5.91 eV, where ε is −2.1 + 17i along a, 2.9 + 13i along b and −4.2 + 19i along c."]}, "run_times": {"this_property": ["r²SCAN single point with independent-particle optics (8 atoms, 480 k-points, 58 empty bands): 38 min on 4 vCPUs (AMD EPYC)."]}}